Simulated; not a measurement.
{"formula": "HgZn2S3", "space_group": "Fdd2", "property": "point defect", "of": {"defect": "Al on Zn's site", "site": ["Zn", "8a", 0, 0, 0.9994]}, "method": {"name": "HSE06 supercell at one k-point, with the atoms held where r²SCAN left them after a search in PBEsol, and corrected for its size", "program": "VASP 6.6.1, with our DFT code for the band gap and the permittivities, and pydefect 0.10.1 for the correction"}, "notes": ["Only the nearest neighbours are listed, so longer bonds may be left out.", "A shallow level's depth isn't the hybrid's own, since the model takes its mass and permittivity from the study in r²SCAN.", "The remaining notes are on the crystal's structure and ground state.", "The gap in r²SCAN is typically 20 to 30% too narrow, by our tests."], "caution": "Some of these results are doubtful; see the notes after them.", "values": {"host_band_gap_eV": 2.11, "stable_charges": [1, 0], "transition_levels": [{"charges": "+1/0", "above_valence_band_eV": 2.09, "below_conduction_band_eV": 0.02, "kind": "shallow donor"}]}, "structure": {"cell": {"a": 7.88, "b": 23.652, "c": 11.056}, "sites": [["Hg", "16b", 0.0033, 0.1707, 0], ["Zn", "8a", 0, 0, 0.4993], ["Zn", "8a", 0, 0, 0.9994], ["Zn", "16b", 0.0003, 0.165, 0.4996], ["S", "16b", 0.0012, 0.2584, 0.1338], ["S", "16b", 0.0161, 0.4207, 0.6224], ["S", "16b", 0.0174, 0.0824, 0.617]], "relaxed_in": "r²SCAN", "starting_structure": "a calculated one from the Alexandria database"}, "ground_state": {"method": "r²SCAN", "program": "our DFT code", "energy_above_hull_meV_per_atom": 21, "magnetic_order": "none"}, "notes_on_the_results": {"notes": ["Charges from +1 to −1 were calculated, in a supercell of 72 atoms whose images lie 11.1 Å apart. There, at one mean-value k-point, away from Γ, VASP relaxed 13 defect structures with PBEsol, and then, with r²SCAN, the best at each charge that the defect held. A relaxation stops, often at its first step in the second functional, once it is predicted to gain under 4 meV more in the first or 8 meV in the second, and that gain is counted. One that runs out of steps may have up to 50 meV left. The size correction (after Kumagai and Oba) uses a static permittivity of 11.5 to 12.2 by axis. Of three sites it is on the one that is lowest at a charge of +1, by 0.05 and 0.12 eV in PBEsol. Its other charges were started only there, and on another site its levels may differ.", "VASP then ran HSE06 on two of the defect's structures and on the perfect cell, with the atoms held. Those are the states that were stable in r²SCAN or might become so, and the hybrid hasn't tested any other charge. The valence-band top is the perfect cell's highest level, moved by r²SCAN's step from its k-point to the true top, and the gap of 2.1 eV is HSE06's by our DFT code. These values leave out spin–orbit coupling, which hardly changes the ground state's gap.", "As the Fermi level rises through the gap, the defect's charge goes from +1 to 0. (+1/0) is shallow: no deeper state of its electron was found, and a hydrogen-like model with a calculated band mass of 0.17 free-electron masses binds it by roughly 0.017 eV. No negative state was found to be stable in the gap.", "Counting from the valence-band top, the study from r²SCAN's energies, in the same gap, has (+1/0) shallow, about 0.017 eV from the conduction-band bottom by a hydrogen-like model.", "At a charge of +1, it has 4 S at 2.25 to 2.28 Å, where Zn had 4 S at 2.32 to 2.35 Å.", "In HSE06 some of the charge is in a band at a charge of 0, so that state is left out.", "At a charge of −1 the extra electrons spread widely from each of the search's usual starting structures that settled in PBEsol, whose conduction band lies too low. So four distorted starting structures were relaxed again at a k-point where that band lies 0.56 eV higher. The lowest structure that kept those electrons localised was relaxed in r²SCAN at the usual k-point, and kept them there too.", "These further numbers aren't settled. A state at a charge of 0 isn't counted, since some of the charge is in a band. If it is counted, then by HSE06's own states, at +1 and 0, (+1/0) lies 0.63 eV inside the conduction band. The energy of so spread an electron depends on the cell. At its one k-point, the perfect crystal's lowest empty level lies 0.88 eV above the conduction-band bottom, and the electron gains up to 0.08 eV by exchange with itself."], "on_the_method": {"known_error": "Twenty donors' levels were 0.13 eV from measured ones on average, but the eight deeper than 0.1 eV were 0.3 off and the worst 1.2."}}, "run_times": {"this_property": ["Our DFT code, r²SCAN single point (24 atoms, 25 k-points): 24 s on 4 vCPUs (AMD EPYC).", "Our DFT code, HSE06 single point (24 atoms, 32 k-points): 2.3 min on 32 vCPUs (AMD EPYC).", "Our DFT code, r²SCAN single point with band energies (24 atoms, 48 k-points, bands at 4 k-points): 37 s on 4 vCPUs (AMD EPYC).", "Our DFT code, r²SCAN DFPT Γ-point phonons, permittivity and Born charges with their ground state (24 atoms, 48 k-points, further k-points of its own for the field's response): 6.1 min on 16 vCPUs (AMD EPYC).", "pydefect, finite-size charge corrections, 14 runs: 2 to 3 s each on 4 vCPUs, summing to 31 s.", "Its runs, timed or not, include those on the perfect crystal, and the semilocal search for the defect's structures."]}}